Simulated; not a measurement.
{"formula": "BaCe2Si2S8", "space_group": "Cc", "property": "relaxed structure and formation energy", "method": {"name": "r²SCAN+rVV10", "program": "dft", "known_error": "On compounds with a large volume per atom in our tests, it missed measured formation enthalpies by 0.06 eV per atom and volumes by 1.7% on average. Its competing phases and elements may have used any of our builds. Put on one zero, their energies agreed within 0.13 meV per atom in nine of ten, but about one magnetic run in fifty ended in another state."}, "notes": ["A learned potential took the relaxation's first steps, and DFT finished it. No distortion of lower symmetry was looked for, except any that an order of spins or orbitals brings, so the crystal may be unstable against one.", "The hull is built from a list of measured and predicted phases of these elements, in the same method. Most of those were relaxed by a learned potential and then loosely by DFT, which in a few left the potential's cell as it was.", "A label such as Ce1 counts that element's sites, in the structure's order.", "The formation energy is relative to bcc Ba, fcc Ce, diamond Si and orthorhombic S₈.", "Our list of phases has no other structure of this formula, so none was compared.", "r²SCAN leaves the 4f electron of trivalent Ce at the Fermi level, which can make an insulator a metal. A partly filled 4f shell has several states in r²SCAN, and a calculation can end in one that is up to 0.1 eV per atom above the lowest.", "r²SCAN+rVV10 can choose the wrong magnetic order, or give one to a crystal that really has none.", "The moment on Ce is the spin alone, without the orbital moment, which opposes the spin and is usually larger."], "caution": "Some of these results are doubtful; see the notes after them.", "values": {"formation_energy_eV_per_atom": -1.75, "energy_above_hull_meV_per_atom": 0, "cohesive_energy_eV_per_atom": 5.22, "band_gap_eV": 0.99, "gap_is_direct": false, "least_direct_gap_eV": 1.0, "density_g_per_cm3": 3.74, "volume_Å3_per_atom": 24.92, "magnetic_order": "ferromagnetic", "kind_of_order_is_decided_in_this_method": false, "net_moment_μB_per_formula_unit": 2.0, "dimensions_of_bonding": 3, "is_polar": true, "nearest_neighbours_Å": {"Si–S": 2.1, "Ce–S": 2.81, "Ba–S": 3.04}, "neighbours": {"Ba": "8 S at 3.04 to 3.79 Å and 2 Si at 3.77 and 3.78 Å [2 more S at 4.16 to 4.19 Å]", "Ce1": "8 S at 2.81 to 3.29 Å", "Ce2": "8 S at 2.84 to 3.08 Å", "Si1 and Si2": "4 S at 2.10 to 2.15 Å [SiS₄ tetrahedron, angles 105 to 117°]", "S1 and S6": "1 Si at 2.11 to 2.12 Å, 2 Ce at 2.81 to 2.99 Å and 1 Ba at 3.58 to 3.79 Å", "S2, S4, S7 and S8": "1 Si at 2.10 to 2.14 Å, 2 Ce at 2.90 to 3.29 Å and 1 Ba at 3.07 to 3.22 Å", "S3": "1 Si at 2.10 Å, 1 Ce at 3.03 Å and 2 Ba at 3.04 and 3.15 Å", "S5": "1 Si at 2.15 Å and 3 Ce (1 at 2.96, 1 at 2.98 and 1 at 3.21 Å)"}, "shortest_distances_of_other_pairs_Å": {"Ce–Si": 3.57}, "lowest_mixture_of_other_formulas": [{"formula": "Ce2SiS5", "space_group": "P2_1/c", "share_of_atoms": 0.615, "formation_energy_eV_per_atom": -1.841, "structure_is_from": "the Materials Project"}, {"formula": "BaSi2S5", "space_group": "Fd-3m", "share_of_atoms": 0.205, "formation_energy_eV_per_atom": -1.289, "structure_is_by_analogy": true}, {"formula": "Ba2SiS4", "space_group": "P2_1/m", "share_of_atoms": 0.179, "formation_energy_eV_per_atom": -1.919, "structure_is_by_analogy": true}], "energy_above_that_mixture_meV_per_atom": -8}, "structure": {"cell": {"a": 15.465, "b": 9.276, "c": 10.284, "beta": 118.57}, "sites": [["Ba", "4a", 0, 0.073, 0], ["Ce", "4a", 0.1742, 0.443, 0.4846], ["Ce", "4a", 0.3293, 0.0962, 0.9871], ["Si", "4a", 0.0885, 0.2698, 0.7214], ["Si", "4a", 0.2592, 0.2376, 0.2578], ["S", "4a", 0.0057, 0.4036, 0.7873], ["S", "4a", 0.0104, 0.2727, 0.4841], ["S", "4a", 0.1076, 0.0648, 0.8182], ["S", "4a", 0.1197, 0.3325, 0.1823], ["S", "4a", 0.235, 0.3482, 0.7934], ["S", "4a", 0.2614, 0.0221, 0.1911], ["S", "4a", 0.3274, 0.2358, 0.4947], ["S", "4a", 0.3332, 0.3625, 0.1655]], "relaxed_in": "r²SCAN+rVV10", "before_relaxation": {"source": "a guess, made by putting other elements into another crystal's structure, and relaxing or resizing it with learned potentials", "space_group": "Cc", "cell": {"a": 15.881, "b": 9.293, "c": 10.448, "beta": 119.17}, "sites": [["Ba", "4a", 0, 0.0787, 0], ["Ce", "4a", 0.1685, 0.4439, 0.4902], ["Ce", "4a", 0.3233, 0.098, 0.9957], ["Si", "4a", 0.0845, 0.2669, 0.7258], ["Si", "4a", 0.2559, 0.2397, 0.2667], ["S", "4a", 0.0042, 0.3973, 0.7941], ["S", "4a", 0.0061, 0.2738, 0.4921], ["S", "4a", 0.1042, 0.0604, 0.8188], ["S", "4a", 0.1188, 0.3331, 0.1909], ["S", "4a", 0.2275, 0.346, 0.7996], ["S", "4a", 0.2601, 0.0248, 0.2013], ["S", "4a", 0.3236, 0.2405, 0.5], ["S", "4a", 0.3256, 0.3634, 0.172]]}}, "notes_on_the_results": {"notes": ["Another state ties with parallel spins, which are shown by convention.", "The lowest orders that were compared lie within 1 meV per magnetic atom of each other, so in this method the crystal would order only below about 10 K, if at all, unless other pairs of spins couple more strongly.", "Through its 8 S, Ba shares edges with 4 Ce and 4 Si, and corners with 2 Ba and 6 Ce. Through its 8 S, Ce1 shares edges with 1 Ba, 3 Ce and 4 Si, and corners with 4 Ba and 4 Ce. Through its 8 S, Ce2 shares edges with 3 Ba, 1 Ce and 4 Si, and corners with 2 Ba and 6 Ce. Through its 4 S, each Si shares edges with 2 Ba and 4 Ce.", "The magnetic order is undecided, since the lowest states are too close to rank with confidence.", "The band gap is indirect, from Γ to the zone-boundary point k = (0, 0, 0.5). Both edges of the gap belong to the majority spin. The least direct gap within one spin lies at Γ. Here k is in the reciprocal axes of the conventional cell.", "Beside the open 4f shell of trivalent Ce, the gap in r²SCAN+rVV10 usually opens at the 4f levels, and one of this size was typically a third of HSE06's in our tests."]}, "run_times": {"relaxation_and_ground_state": ["The learned potential PET-MAD, first guess at the structure, which DFT may not use (26 atoms): 16 s on 4 vCPUs (AMD EPYC).", "r²SCAN+rVV10 single point, 11 runs (spin-polarised): from 80 s (26 atoms, 24 k-points, light settings) to 18 min (26 atoms, 60 k-points) on 16 vCPUs, summing to 69 min.", "r²SCAN+rVV10 relaxation, with its SCF unconverged (26 atoms, 36 k-points, spin-polarised): 6.1 min on 16 vCPUs (Intel Xeon).", "r²SCAN+rVV10 relaxation (26 atoms, 36 k-points, spin-polarised, 8 steps): 38 min on 32 vCPUs (Intel Xeon).", "r²SCAN+rVV10 single point, 8 runs: from 13 s (26 atoms, 24 k-points, light settings) to 2.0 min (26 atoms, 60 k-points, spin-polarised) on 16 vCPUs, summing to 5.8 min.", "r²SCAN+rVV10 single point with band energies, 2 runs (26 atoms, 60 k-points, spin-polarised): 13 min (bands at 78 k-points) and 14 min (bands at 29 k-points) on 16 vCPUs.", "Together these used 49 vCPU-hours."]}}